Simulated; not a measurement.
{"formula": "NiAu5In4", "space_group": "C2/m", "property": "optical response and colour of a metal", "method": {"name": "r²SCAN", "program": "dft", "known_error": "In our tests on 21 metals, its reflectance near 633 nm missed the measured one by 4 percentage points in the median, but by 19 to 28 in copper, TiN and AuAl₂, and in an earlier test by 38 in VN."}, "notes": ["The spectrum is that of independent particles, without local fields or spin–orbit coupling. The free electrons' damping isn't calculated, but taken as 0.1 eV. The transitions between bands are smeared by 0.1 eV, and their lifetimes, which would smooth peaks and dips, are left out.", "A reflectance is a flat surface's at normal incidence, and the colour is that of its mirror reflection in daylight. They and ε are means over polarisations. The film is free-standing and has that mean ε, and the sunlight is AM1.5G. The sphere is far smaller than the wavelength, and a value for a range is a mean over photon energy. The dip is the lowest clear local minimum from 390 to 750 nm, and its place is only rough.", "r²SCAN puts the filled d bands of Au too high, so any transitions from them begin too low, in a true metal by some tenths of an eV.", "The lowest plasmon is taken as the first energy at which ε₁ rises through zero with an ε₂ under 2, or under 5 if that zero is sharp. The strongest peak of energy loss can lie far higher. Over 8 eV ε₁ often grazes zero, so the plasmon can be many eV wide, and another zero could have counted. Its energy hasn't been tested against measurement."], "values": {"unscreened_plasma_energy_of_free_electrons_eV": 5.57, "least_unscreened_plasma_energy_over_polarisations_eV": 4.95, "polarisation_of_plasmon_and_onset": "in the direction in which the crystal conducts best", "lowest_plasmon_eV": 9.49, "interband_onset_eV": null, "reflectance_percent": {"450 nm": 64, "550 nm": 62, "633 nm": 68, "650 nm": 69}, "permittivity_at_633_nm": {"ε1": -13, "ε2": 17}, "dip_in_reflectance": {"wavelength_nm": 500, "reflectance_percent": 61}, "interband_ε2": {"0.5 eV": 112, "0.75 eV": 70, "1 eV": 40, "1.25 eV": 29, "1.5 eV": 23, "2 eV": 16, "3 eV": 11, "5 eV": 4.3}, "plasmonic_quality_−ε1/ε2_at_633_nm": 0.74, "colour_CIELAB": {"L*": 84, "a*": 4, "b*": 0, "C*": 4}, "sunlight_absorbed_by_an_opaque_piece_percent": 27, "daylight_through_a_10_nm_film_percent": 26, "width_of_hyperbolic_range_eV": 0.0, "absorption_of_a_small_sphere_in_water_um2_per_um3": {"400 to 700 nm": 16, "700 to 1350 nm": 3.4}, "mean_interband_ε2_from_800_to_2500_nm": 51}, "structure": {"cell": {"a": 18.812, "b": 4.049, "c": 5.429, "beta": 99.03}, "sites": [["Ni", "2a", 0, 0, 0], ["Au", "2c", 0, 0, 0.5], ["Au", "4i", 0.2887, 0, 0.8843], ["Au", "4i", 0.3048, 0, 0.3913], ["In", "4i", 0.1267, 0, 0.2926], ["In", "4i", 0.4319, 0, 0.1742]], "relaxed_in": "r²SCAN", "starting_structure": "a calculated one from the Alexandria database"}, "ground_state": {"method": "r²SCAN", "program": "dft", "energy_above_hull_meV_per_atom": 24, "magnetic_order": "none"}, "notes_on_the_results": {"notes": ["The free electrons' plasma energy is 5.57 eV (6.4 along b, 5.3 at 26° from a and 4.9 at 17° from c). The plasmon is given for light polarised in the direction in which the crystal conducts best. With the transitions between bands, the lowest plasmon lies at 9.49 eV, where that polarisation's ε₁ rises through zero and ε₂, with the free electrons' part, is 1.9.", "For light polarised in the direction in which the crystal conducts best, the ε₂ of the transitions between bands is already over 1 at 0.3 eV, the lowest energy that is looked at, so no onset is given. A clear window, in which it stays under 1 just above the plasmon, is looked for only where the plasmon lies under 5 eV.", "At 633 nm, depending on the polarisation, the reflectance runs from 64 to 71%, a contrast of 7 points.", "The absorption of a small sphere of it in water has no strong, clear peak between 0.5 and 5 eV, but rises to 122 μm² per μm³ by 5 eV. The sphere's plasmon needs ε₁ near −3.5 and a small ε₂."]}, "run_times": {"this_property": ["r²SCAN single point with independent-particle optics (10 atoms, 336 k-points, 168-point k-mesh for the optics, 149 bands, k·p interpolation between the k-points): 63 s on 16 vCPUs (AMD EPYC)."]}}